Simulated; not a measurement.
{"material": "amorphous SiO₂/largely crystalline HfO₂ with an oxide layer of 75% Sr and 25% In", "family": "dipole layers between amorphous silica and largely crystalline hafnia", "design": {"dopant": "Sr", "codopant": "In", "share": 25}, "added_cations_1e14_per_cm2": {"In": 1.81, "Sr": 5.44}, "method": "Learned potentials made this structure. NEP89 quenched the two films, and PET-MAD relaxed them, and then, with every mass set to 25 u, melted the middle of the stack at 5000 K, held it at 3200 K for 4.5 ps, cooled it to 1400 K in 9 ps and then to 100 K, and relaxed it. r²SCAN at 500 eV (PAW, Γ point, dipole correction) then relaxed it for up to 12 steps, towards 0.12 eV/Å. Atoms tagged 0 stayed where the potentials put them, and those tagged 2 moved as one body. The undoped stacks' and crystalline oxides' values were calculated beforehand in the DFT code, with the same PAW files. A threshold shift is the vacuum step of a blank, which is the same stack with a layer of HfO₂, less this stack's.", "check_against_measurements": "This method missed its check: for six elements, differences between mean shifts were 0.32 V off, where 0.25 was allowed and predicting no change gives 0.44. That supports a large change's direction, and not its size. The other quantities are unchecked. No measured shift was compared for In. Measured with Sr alone, in other stacks: the most negative of five caps of unknown dose (Kirsch et al., Applied Physics Letters, 2008), whose shifts were 0.25 to 0.6 V in size (Sivasubramani et al., VLSI Symposium 2007).", "limits": "There is no silicon channel, gate metal or fixed charge, and the layer was put at the interface by hand. The potentials have no explicit long-range electrostatics. PET-MAD's energies favour large dipoles more than r²SCAN's do, so it probably exaggerates differences between layers. The slab's free faces can set its gap. The melt's height is fixed by an assumed volume for each oxide, which the added thickness mostly repeats.", "note": "This is one small glass. Its step scatters from glass to glass by 0.6 to 1.2 V, depending on the layer, so only the mean of many is a prediction. A state's shares are as the DFT code divides it among the atoms, and another division would give other shares.", "zero_of_the_shifts": "The blank only adds HfO₂ to HfO₂, which should shift nothing, yet its vacuum step lies 0.26 ± 0.05 V from that of the stack with no layer, for an unknown cause. So the zero of these shifts is unsure by about that much, and those from the blank were mostly more negative than the measured ones.", "threshold_shift_of_all_cells_V": {"mean": -1.067, "standard_error": 0.08, "cells": 127, "mean_from_the_stack_with_no_layer": -0.805}, "r2SCAN": {"vacuum_step_hafnia_less_silica_eV": -0.83, "slab_gap_eV": 4.021, "highest_filled_state_shares": {"O": 0.94, "Si": 0.01, "Hf": 0.02, "In": 0.02, "Sr": 0.01}, "lowest_empty_state_shares": {"O": 0.61, "Si": 0.07, "Hf": 0.1, "In": 0.12, "Sr": 0.1}, "threshold_shift_V": -0.851, "largest_force_left_eV_per_angstrom": 1.225, "dopants": {"In": {"effective_coordination_number": 4.23, "oxygen_bond_angstrom": 2.091, "share_of_its_oxygens_on_Si": 0.22, "share_of_its_oxygens_on_Hf": 0.67}, "Sr": {"effective_coordination_number": 5.88, "oxygen_bond_angstrom": 2.57, "share_of_its_oxygens_on_Si": 0.43, "share_of_its_oxygens_on_Hf": 0.54}}, "Si_O_Si_bridges": 45, "oxygens_on_one_Si": 6, "O_O_bonds": 0}, "structure_from_the_learned_potentials": {"cell_angstrom": [10.5, 10.5, 29.0], "elements": "O O Si O O Si O Si Si O O O Si O O O O O O O O O O Si O O O O O Si Si O Si Si O O O O Si O O O O Si Si O Si Si Si O O Si Si O Si O O O Si O O O Si O Si O O Si O O O Si O O Hf O O O Hf O Hf O O O O O O Hf O O Hf O O O O O Hf O Hf O Hf O Hf O Hf Hf O Hf Hf Hf O Hf O O Hf O O Hf O Hf O Hf O O O O O O O O Hf Hf O Hf O O O O Hf O Hf O O O In Sr O O O Sr Sr O O O Sr In Sr O O Sr O", "tags": "10111001000001111011110001100110010111100010001010000010110100100001101012122121121112211211112112221122221222212121212211221221111211122221121211111111111111111", "positions_angstrom": [[6.787, 7.569, 11.356], [4.267, 9.809, 8.722], [2.331, 2.758, 10.489], [8.322, 2.28, 17.82], [0.705, 2.709, 10.796], [1.011, 0.326, 6.675], [6.202, 9.382, 6.802], [7.668, 0.142, 12.009], [4.406, 6.244, 7.144], [1.91, 1.123, 5.574], [3.037, 5.492, 7.535], [6.726, 3.792, 5.114], [10.164, 8.204, 6.562], [1.104, 6.499, 9.988], [7.282, 4.405, 15.926], [0.424, 0.0, 12.315], [8.813, 3.617, 11.329], [7.624, 4.59, 7.532], [2.162, 9.435, 10.479], [6.359, 9.829, 12.611], [0.387, 5.122, 12.173], [2.874, 1.323, 9.86], [8.337, 10.475, 7.793], [10.288, 6.881, 9.104], [7.386, 8.302, 8.841], [2.256, 3.912, 9.327], [8.37, 9.612, 10.97], [5.408, 3.419, 7.396], [9.9, 5.67, 8.098], [1.629, 9.396, 12.046], [6.301, 8.128, 12.822], [10.489, 1.35, 7.381], [3.357, 1.663, 6.1], [1.388, 6.37, 11.587], [8.288, 2.269, 6.461], [0.957, 7.848, 12.238], [2.944, 6.095, 11.968], [3.153, 2.958, 11.818], [7.91, 8.156, 10.352], [9.252, 4.658, 5.61], [2.946, 2.609, 7.382], [0.332, 9.541, 5.949], [4.77, 7.684, 13.152], [2.288, 4.052, 7.71], [7.985, 3.82, 6.142], [8.599, 2.178, 9.096], [7.809, 2.766, 10.372], [4.647, 9.438, 7.181], [2.781, 10.331, 9.259], [0.233, 6.815, 5.928], [1.908, 10.267, 7.9], [6.268, 4.406, 8.386], [8.918, 1.454, 7.699], [4.84, 5.424, 5.778], [10.366, 3.552, 11.864], [10.433, 8.205, 8.177], [2.511, 6.701, 14.403], [6.603, 3.734, 9.83], [7.622, 9.087, 7.456], [9.159, 7.134, 10.258], [4.16, 0.255, 6.328], [5.475, 5.844, 8.352], [10.258, 0.962, 13.455], [4.175, 7.852, 6.934], [10.364, 5.351, 6.566], [8.543, 8.26, 6.403], [1.026, 4.237, 6.709], [3.747, 6.364, 13.403], [7.307, 7.718, 13.993], [4.233, 2.712, 5.184], [7.159, 1.505, 11.239], [5.255, 3.833, 5.8], [3.526, 7.744, 16.764], [6.653, 0.777, 23.825], [6.95, 2.572, 19.53], [6.656, 4.276, 23.835], [1.402, 0.775, 23.826], [5.629, 0.811, 20.07], [2.697, 9.517, 23.457], [0.443, 2.31, 18.118], [6.719, 6.08, 19.76], [9.423, 2.525, 22.066], [3.439, 0.776, 16.388], [4.791, 5.297, 14.021], [8.62, 0.59, 13.265], [9.095, 7.777, 23.878], [6.701, 6.023, 21.874], [4.071, 4.227, 18.541], [5.558, 4.211, 20.18], [6.698, 9.527, 21.868], [1.267, 5.9, 19.714], [3.204, 9.917, 19.004], [5.539, 7.906, 20.236], [5.832, 1.869, 14.453], [6.702, 2.533, 21.872], [7.848, 4.55, 19.071], [8.856, 4.702, 17.186], [1.45, 6.021, 21.874], [2.7, 2.521, 23.459], [6.654, 7.778, 23.827], [6.956, 9.605, 19.606], [8.172, 0.835, 19.992], [7.949, 9.523, 23.452], [4.17, 9.519, 22.066], [0.036, 0.775, 22.352], [7.95, 2.523, 23.456], [8.312, 6.681, 16.77], [7.95, 6.024, 23.459], [2.699, 6.019, 23.461], [0.035, 7.774, 22.353], [3.843, 7.771, 23.884], [4.353, 0.845, 18.084], [3.848, 4.269, 23.886], [10.476, 4.745, 15.939], [5.284, 7.771, 22.356], [0.157, 7.791, 20.188], [4.172, 6.021, 22.073], [9.602, 0.824, 18.573], [1.402, 7.771, 23.829], [0.039, 4.274, 22.356], [2.739, 4.372, 20.119], [1.475, 9.334, 19.808], [9.094, 0.771, 23.877], [9.421, 9.525, 22.06], [0.303, 7.747, 16.204], [3.842, 0.766, 23.879], [1.452, 2.531, 21.872], [2.311, 5.342, 18.016], [0.176, 4.212, 20.276], [3.118, 2.326, 18.727], [4.188, 8.044, 18.574], [5.289, 4.273, 22.36], [5.244, 6.119, 18.335], [1.471, 2.722, 19.811], [10.217, 6.013, 18.363], [4.175, 2.524, 22.072], [1.448, 9.522, 21.87], [9.098, 4.272, 23.88], [5.284, 0.771, 22.354], [7.93, 7.694, 19.383], [9.537, 7.877, 17.93], [1.405, 4.274, 23.834], [0.349, 9.618, 18.18], [9.422, 6.024, 22.07], [1.805, 6.244, 16.286], [2.096, 9.433, 15.508], [0.182, 0.734, 14.976], [2.604, 7.549, 19.684], [5.604, 2.556, 18.036], [7.626, 1.077, 15.726], [5.997, 6.745, 15.881], [3.839, 4.057, 16.492], [5.609, 9.547, 18.042], [0.507, 0.774, 20.224], [9.52, 6.629, 14.428], [5.4, 3.65, 15.239], [1.685, 2.666, 16.111], [10.374, 2.604, 13.206], [2.752, 9.782, 13.106], [4.393, 1.129, 12.666], [8.33, 9.799, 17.873]]}, "structure_after_r2SCAN": {"cell_angstrom": [10.5, 10.5, 29.0], "elements": "O O Si O O Si O Si Si O O O Si O O O O O O O O O O Si O O O O O Si Si O Si Si O O O O Si O O O O Si Si O Si Si Si O O Si Si O Si O O O Si O O O Si O Si O O Si O O O Si O O Hf O O O Hf O Hf O O O O O O Hf O O Hf O O O O O Hf O Hf O Hf O Hf O Hf Hf O Hf Hf Hf O Hf O O Hf O O Hf O Hf O Hf O O O O O O O O Hf Hf O Hf O O O O Hf O Hf O O O In Sr O O O Sr Sr O O O Sr In Sr O O Sr O", "tags": "10111001000001111011110001100110010111100010001010000010110100100001101012122121121112211211112112221122221222212121212211221221111211122221121211111111111111111", "positions_angstrom": [[6.837, 7.517, 11.318], [4.267, 9.809, 8.722], [2.296, 2.718, 10.46], [8.602, 2.757, 17.086], [0.676, 2.605, 10.688], [1.011, 0.326, 6.675], [6.202, 9.382, 6.802], [7.517, 0.192, 11.782], [4.406, 6.244, 7.144], [1.91, 1.123, 5.574], [3.037, 5.492, 7.535], [6.726, 3.792, 5.114], [10.164, 8.204, 6.562], [1.141, 6.501, 9.872], [7.699, 4.76, 15.145], [0.424, -0.15, 12.386], [8.828, 3.592, 11.305], [7.624, 4.59, 7.532], [2.121, 9.402, 10.435], [6.158, 9.879, 12.289], [0.495, 5.027, 11.991], [2.889, 1.303, 9.863], [8.337, 10.475, 7.793], [10.288, 6.881, 9.104], [7.386, 8.302, 8.841], [2.241, 3.896, 9.323], [8.322, 9.635, 10.854], [5.408, 3.419, 7.396], [9.9, 5.67, 8.098], [1.656, 9.298, 12.018], [6.202, 8.223, 12.646], [10.489, 1.35, 7.381], [3.357, 1.663, 6.1], [1.508, 6.272, 11.431], [8.288, 2.269, 6.461], [1.099, 7.703, 12.199], [3.099, 5.999, 11.533], [3.035, 2.972, 11.822], [7.934, 8.152, 10.322], [9.252, 4.658, 5.61], [2.946, 2.609, 7.382], [0.332, 9.541, 5.949], [4.794, 7.495, 12.998], [2.288, 4.052, 7.71], [7.985, 3.82, 6.142], [8.599, 2.178, 9.096], [7.792, 2.805, 10.335], [4.647, 9.438, 7.181], [2.78, 10.312, 9.261], [0.233, 6.815, 5.928], [1.908, 10.267, 7.9], [6.268, 4.406, 8.386], [8.918, 1.454, 7.699], [4.84, 5.424, 5.778], [10.395, 3.48, 11.772], [10.433, 8.205, 8.177], [2.839, 5.803, 14.032], [6.616, 3.812, 9.836], [7.622, 9.087, 7.456], [9.193, 7.138, 10.282], [4.16, 0.255, 6.328], [5.475, 5.844, 8.352], [10.124, 0.908, 13.36], [4.175, 7.852, 6.934], [10.364, 5.351, 6.566], [8.543, 8.26, 6.403], [1.026, 4.237, 6.709], [4.012, 5.967, 12.916], [7.226, 8.163, 13.889], [4.233, 2.712, 5.184], [7.03, 1.545, 11.047], [5.255, 3.833, 5.8], [3.524, 8.015, 16.017], [6.843, 1.122, 22.995], [7.208, 2.895, 18.808], [6.846, 4.622, 23.005], [1.592, 1.12, 22.996], [5.807, 1.103, 19.286], [2.887, 9.863, 22.626], [0.751, 2.639, 17.221], [7.001, 6.45, 18.918], [9.613, 2.87, 21.236], [3.635, 1.312, 15.443], [5.23, 4.971, 13.177], [8.544, 0.6, 12.956], [9.284, 8.122, 23.048], [6.891, 6.369, 21.043], [4.354, 4.521, 17.832], [5.774, 4.55, 19.383], [6.888, 9.872, 21.038], [1.576, 6.191, 18.921], [3.33, 10.265, 17.964], [5.707, 8.307, 19.398], [6.299, 1.798, 14.042], [6.892, 2.879, 21.041], [8.121, 4.834, 18.494], [9.134, 4.818, 16.585], [1.64, 6.366, 21.043], [2.89, 2.866, 22.629], [6.844, 8.123, 22.996], [7.142, 9.971, 18.867], [8.405, 1.192, 19.133], [8.139, 9.869, 22.622], [4.36, 9.865, 21.236], [0.226, 1.12, 21.522], [8.14, 2.868, 22.626], [8.285, 6.86, 16.498], [8.14, 6.369, 22.628], [2.888, 6.364, 22.631], [0.225, 8.119, 21.522], [4.033, 8.116, 23.053], [4.59, 1.214, 17.156], [4.038, 4.615, 23.055], [10.61, 5.056, 15.28], [5.474, 8.117, 21.525], [0.378, 8.135, 19.358], [4.362, 6.367, 21.242], [9.838, 1.184, 17.627], [1.592, 8.116, 22.998], [0.229, 4.62, 21.526], [2.965, 4.688, 19.372], [1.691, 9.688, 19.0], [9.284, 1.117, 23.047], [9.611, 9.87, 21.23], [0.244, 8.036, 15.459], [4.032, 1.111, 23.049], [1.642, 2.876, 21.042], [2.541, 5.498, 17.173], [0.403, 4.532, 19.443], [3.41, 2.637, 17.976], [4.374, 8.399, 17.75], [5.479, 4.619, 21.53], [5.389, 6.481, 17.642], [1.685, 3.043, 18.957], [10.53, 6.302, 17.616], [4.365, 2.869, 21.242], [1.638, 9.867, 21.039], [9.288, 4.617, 23.049], [5.474, 1.117, 21.523], [8.18, 8.085, 18.888], [9.671, 8.124, 17.359], [1.595, 4.619, 23.004], [0.558, 9.907, 17.402], [9.612, 6.369, 21.239], [1.777, 6.648, 15.624], [1.963, 9.936, 15.345], [-0.271, 0.676, 14.934], [2.829, 7.913, 18.897], [5.915, 2.812, 17.274], [7.565, 0.134, 15.107], [5.921, 6.577, 15.32], [4.533, 4.463, 15.824], [5.815, 9.902, 17.158], [0.686, 1.129, 19.354], [9.363, 6.683, 13.899], [6.017, 3.575, 14.714], [2.095, 3.449, 15.213], [10.42, 2.516, 13.1], [2.81, 9.69, 13.03], [4.272, 1.174, 12.861], [8.524, 10.031, 17.223]]}, "run_times": ["melt and quench of 2 cells with the learned potential PET-MAD, 64 runs (161 atoms): 3,834 to 8,552 s each on 4 vCPUs (AMD EPYC).", "r²SCAN relaxation, 128 runs (161 atoms): 103 to 1,333 s each on 16 vCPUs (AMD EPYC, Intel Xeon).", "HSE06 single point, 4 runs (161 atoms): 414 to 574 s each on 16 vCPUs (AMD EPYC)."]}